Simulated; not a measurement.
{"formula": "CsMgCl3·6H2O", "space_group": "C2/c", "property": "surface energy and band edges", "of": {"face": "(0 0 1)", "terminations": ["half a plane of CsCl2, with H at 1.02 Å beneath it as cut", "half a plane of CsCl2, with H at 1.02 Å beneath it as cut"], "pattern": "2 of 2 that end so"}, "method": {"name": "r²SCAN on a slab, with HSE06 for the band edges that are marked so", "program": "dft", "known_error": "In our tests on ten faces, ionisation energies were on average 0.4 eV off in HSE06 and 0.8 in r²SCAN, and up to 1.1 and 1.7 too low (MgO), and seven faces' affinities 0.3 and 0.4 eV off on average, and up to 0.9 and 1.2; the surface energy is untested."}, "notes": ["The band edges are the crystal's own, and leave out the face's states in the gap, which either side may hold.", "The cut leaves half of one plane on each side, and a face that ends in a whole plane can have very different values.", "The cut breaks 4.4 Cs–Cl (3.37 to 3.39 Å) bonds per nm², besides 8.7 H–Cl (2.21 to 2.27 Å) contacts, for the two new faces together.", "The slab's two sides end in the same planes, but their atoms may lie differently, so its energy and stress are their means, and any pair of numbers has one for each.", "The slab is bare and stoichiometric. A learned potential (PET-OMat) chose its cut and starting positions, from which r²SCAN relaxed it, with its middle held. A reconstruction may have been missed.", "The remaining notes are on the crystal's structure and ground state.", "The gap in r²SCAN is typically 20 to 30% too narrow, by our tests."], "caution": "Some of these results are doubtful; see the notes after them.", "values": {"mean_surface_energy_J_per_m2": 0.21, "ionisation_energy_eV": [7.18, 6.93], "electron_affinity_eV": [1.62, 1.36], "ionisation_energy_hse06_eV": [7.79, 7.53], "electron_affinity_hse06_eV": [1.39, 1.13], "filled_surface_states_above_valence_top_eV": 0.78, "mean_tensile_surface_stress_averaged_over_directions_N_per_m": 0.3, "outer_atoms_move_out_from_slab_middle_A": [{"Cl": {"least": -0.72, "greatest": -0.29}, "Cs": 0.15}, {"Cl": {"least": -0.52, "greatest": -0.35}, "Cs": 0.04}]}, "structure": {"cell": {"a": 9.462, "b": 9.666, "c": 13.523, "beta": 90.35}, "sites": [["Cs", "4e", 0, 0.4818, 0.25], ["Mg", "4a", 0, 0, 0], ["O", "8f", 0.0842, 0.1887, 0.9623], ["O", "8f", 0.0971, 0.0107, 0.137], ["O", "8f", 0.1805, 0.093, 0.4441], ["H", "8f", 0.0519, 0.2814, 0.9793], ["H", "8f", 0.1244, 0.0708, 0.6748], ["H", "8f", 0.1404, 0.1997, 0.9027], ["H", "8f", 0.146, 0.0891, 0.1669], ["H", "8f", 0.1962, 0.1426, 0.3825], ["H", "8f", 0.2262, 0.4295, 0.5298], ["Cl", "4b", 0, 0.5, 0], ["Cl", "8f", 0.2331, 0.2487, 0.7547]], "relaxed_in": "r²SCAN", "starting_structure": "a measured one from the Crystallography Open Database", "slab": {"atoms": 184, "thickness_A": 27.0, "surface_cell": {"a": 6.76, "b": 13.53, "gamma": 88.8}}}, "ground_state": {"method": "r²SCAN", "program": "dft", "energy_above_hull_meV_per_atom": 0, "magnetic_order": "none"}, "notes_on_the_results": {"notes": ["Relaxing moves H atoms by up to 1.5 Å, so the values are of a face that has rearranged, and may no longer end as it was cut.", "Another cut of this face gives 0.21 J/m², as the mean of its two sides.", "Another cut of this face gives 0.23 J/m².", "The remaining notes are on the crystal's structure and ground state.", "The crystal's relaxation began in space group P1 with 46 atoms in the primitive cell, and ended within 0.03 Å of the higher symmetry of space group C2/c."]}, "run_times": {"this_property": ["The learned potential PET-OMat, first guess at the structure, which DFT may not use (46 atoms): 21 s on 4 vCPUs (AMD EPYC).", "The learned potential PET-OMat, screening and relaxations of candidate slabs, 5 runs: from 3.5 min (at most 128 atoms, 1 face) to 19 min (at most 200 atoms, 9 faces) on 16 vCPUs, summing to 50 min.", "r²SCAN single point, 27 runs: from 13 s (92 atoms, 2 k-points, cell with vacuum) to 5.5 min (138 atoms, 32 k-points, cell with vacuum) on 16 vCPUs (AMD EPYC), summing to 39 min.", "r²SCAN relaxation in a fixed cell, 8 runs (cell with vacuum): from 53 s (92 atoms, 6 k-points, 7 steps) to 6.4 min (230 atoms, 4 k-points, 8 steps) on 16 vCPUs, summing to 17 min.", "r²SCAN single point with band energies, 5 runs: from 10 s (46 atoms, 12 k-points, bands at 1 k-point) to 4.8 min (230 atoms, 6 k-points, bands at 14 k-points, cell with vacuum) on 16 vCPUs (AMD EPYC), summing to 14 min.", "r²SCAN single point with band energies (46 atoms, 8 k-points, bands at 1 k-point): 20 s on 4 vCPUs (AMD EPYC).", "HSE06 single point with band energies (46 atoms, 8 k-points, bands at 3 k-points): 37 s on 16 vCPUs (AMD EPYC).", "HSE06 single point, 3 runs (92 atoms, cell with vacuum): from 62 s (4 k-points) to 75 s (2 k-points) on 16 vCPUs (AMD EPYC), summing to 3.3 min.", "Together these used 33 vCPU-hours.", "These runs were for 7 cuts of its faces together."]}}